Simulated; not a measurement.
{"formula": "PaPu6O12", "space_group": "R-3", "property": "relaxed structure and formation energy", "method": {"name": "r²SCAN", "program": "dft", "known_error": "On compounds of Pa to Cm in our tests, with or without rVV10, it missed over 50 measured formation enthalpies by 0.07 to 0.08 eV per atom and 147 volumes by 2.2% on average. Its competing phases and elements may have used any of our builds. Put on one zero, their energies agreed within 0.13 meV per atom in nine of ten, but about one magnetic run in fifty ended in another state."}, "notes": ["A learned potential took the relaxation's first steps, and DFT finished it. No distortion of lower symmetry was looked for, except any that an order of spins or orbitals brings, so the crystal may be unstable against one.", "The values with spin–orbit coupling rest on a further run, with no atom moved and the spins started along c. All the others leave it out. With Pa to Cm we haven't tested the coupling's effect on the formation energy against measurement, and it can differ much between functionals and between programs.", "The hull is built from a list of measured and predicted phases of these elements, in the same method. Most of those were relaxed by a learned potential and then loosely by DFT, which in a few left the potential's cell as it was.", "In our tests the cohesive energies of Th to Cm missed by up to 1 eV per atom.", "The density takes Pu's mass number as 244.", "The states at the Fermi level are averaged over about 0.1 eV.", "A label such as O1 counts that element's sites, in the structure's order.", "Our list of phases has no other structure of this formula, so none was compared.", "Few compounds of Pa have been made, so a missing competing phase is likelier than usual.", "A partly filled 5f shell has several states in r²SCAN, and a calculation can end in one that is up to 0.1 eV per atom above the lowest, with another gap and another ranking of the magnetic orders.", "The moments on plutonium are the spins alone, without the orbital moment, which opposes the spin and is usually as large or larger. The real moments on plutonium, and their order, may be quite different, or they may vanish. With five 5f electrons plutonium's real moment is about 1 μB at most, and with six it is zero, so a larger spin here doesn't mean a larger real moment.", "Protactinium and plutonium have no stable isotopes, so this crystal is radioactive.", "r²SCAN can give a metal moments that are too large, or that the real one lacks, and can choose the wrong order."], "caution": "Some of these results are doubtful; see the notes after them.", "values": {"formation_energy_eV_per_atom": -3.608, "energy_above_hull_meV_per_atom": 0, "cohesive_energy_eV_per_atom": 6.76, "band_gap_eV": 0.0, "states_at_fermi_level_per_eV_per_atom": 0.92, "unenhanced_sommerfeld_coefficient_mJ_per_K2_per_mol_of_atoms": 2.16, "density_g_per_cm3": 10.74, "volume_Å3_per_atom": 15.36, "magnetic_order": "ferromagnetic", "kind_of_order_is_decided_in_this_method": true, "net_moment_μB_per_formula_unit": 29.0, "formation_energy_with_spin_orbit_eV_per_atom": -3.598, "band_gap_with_spin_orbit_eV": 0.0, "states_at_fermi_level_with_spin_orbit_per_eV_per_atom": 0.72, "dimensions_of_bonding": 3, "is_polar": false, "nearest_neighbours_Å": {"Pa–O": 2.19, "Pu–O": 2.29}, "neighbours": {"Pa": "6 O at 2.19 Å [PaO₆ octahedron, angles 81 to 99°]", "Pu": "7 O at 2.29 to 2.67 Å", "O1": "4 Pu at 2.29 to 2.41 Å", "O2": "1 Pa at 2.19 Å and 3 Pu (1 at 2.36, 1 at 2.42 and 1 at 2.67 Å)"}, "shortest_distances_of_other_pairs_Å": {"Pu–Pu": 3.76, "Pa–Pu": 3.77}, "lowest_mixture_of_other_formulas": [{"formula": "Pu2O3", "space_group": "Ia-3", "share_of_atoms": 0.526, "formation_energy_eV_per_atom": -3.435, "structure_is_from": "the Materials Project"}, {"formula": "PaPu2O6", "space_group": "Immm", "share_of_atoms": 0.474, "formation_energy_eV_per_atom": -3.797, "structure_is_from": "Alexandria"}], "energy_above_that_mixture_meV_per_atom": -1}, "structure": {"cell": {"a": 10.244, "c": 9.632}, "sites": [["Pa", "3a", 0, 0, 0], ["Pu", "18f", 0.0445, 0.2528, 0.6504], ["O", "18f", 0.0342, 0.2244, 0.4013], ["O", "18f", 0.0388, 0.2036, 0.8907]], "relaxed_in": "r²SCAN", "before_relaxation": {"source": "a calculated one from the Alexandria database", "space_group": "R-3", "cell": {"a": 10.203, "c": 9.548}, "sites": [["Pa", "3a", 0, 0, 0], ["Pu", "18f", 0.0432, 0.2515, 0.6509], ["O", "18f", 0.0342, 0.2227, 0.3996], ["O", "18f", 0.0405, 0.2076, 0.8924]]}}, "notes_on_the_results": {"notes": ["Through its 6 O, Pa shares edges with 6 Pu, and corners with 6 Pu. Through its 7 O, Pu shares edges with 1 Pa and 8 Pu, and corners with 1 Pa and 2 Pu.", "The formation energy is relative to tetragonal Pa, distorted δ-Pu (not its usual form, antiferromagnetic in r²SCAN, unlike the real metal) and O₂ molecules.", "The relaxed crystal is itself among the listed phases, one from Alexandria.", "Any gap is under 0.05 eV, as the valence and conduction bands touch or nearly do. r²SCAN puts the filled 5f levels of protactinium and plutonium too high and the empty ones too low, which can close a gap, and then makes its magnetic order unreliable. Such salts are usually insulators, so the real crystal may well have a gap.", "Spin–orbit coupling's change in the states at the Fermi level is so large that it may come from a sharp peak in the density of states, and is then unreliable."]}, "run_times": {"relaxation_and_ground_state": ["The learned potential PET-OMat, first guess at the structure, which DFT may not use (19 atoms): 7 s on 4 vCPUs (AMD EPYC).", "r²SCAN single point (19 atoms, 54 k-points, spin-polarised): 2.4 min on 4 vCPUs (Intel Xeon).", "r²SCAN single point, 14 runs (spin-polarised): from 28 s (19 atoms, 100 k-points, light settings) to 58 min (38 atoms, 256 k-points) on 16 vCPUs, summing to 87 min.", "r²SCAN single point, 2 runs (76 atoms, spin-polarised): 7.5 min (32 k-points, light settings) and 75 min (128 k-points) on 32 vCPUs (Intel Xeon).", "r²SCAN relaxation (19 atoms, 160 k-points, spin-polarised, 7 steps): 4.6 min on 16 vCPUs (Intel Xeon).", "r²SCAN single point, with its SCF unconverged (76 atoms, 128 k-points, spin-polarised): 96 min on 32 vCPUs (Intel Xeon).", "r²SCAN single point, out of memory (76 atoms, 128 k-points, spin-polarised): 3 s on 32 vCPUs (Intel Xeon).", "r²SCAN relaxation, with its SCF unconverged (76 atoms, 128 k-points, spin-polarised): 82 min on 32 vCPUs (Intel Xeon).", "r²SCAN relaxation, out of memory (76 atoms, 128 k-points, spin-polarised): 7 s on 32 vCPUs (Intel Xeon).", "r²SCAN relaxation, unfinished (76 atoms, 128 k-points, spin-polarised): 11 h on 32 vCPUs (Intel Xeon).", "r²SCAN single point with band energies, 2 runs (19 atoms, 8×8×8 k-mesh, spin-polarised): 4.8 min (bands at 138 k-points) and 9.1 min (bands at 35 k-points) on 16 vCPUs (Intel Xeon).", "r²SCAN single point with density of states (19 atoms, 81 k-points, 648-point k-mesh for the density of states, spin-polarised): 1.8 min on 16 vCPUs (Intel Xeon).", "r²SCAN+SOC single point with density of states (19 atoms, 81 k-points, 648-point k-mesh for the density of states): 10 min on 16 vCPUs (Intel Xeon).", "Together these used 530 vCPU-hours."]}}